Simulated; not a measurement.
{"formula": "LaPtGe", "space_group": "I4_1md", "property": "Raman spectrum", "method": {"name": "harmonic modes at Γ, from force constants by perturbation theory in r²SCAN", "program": "The DFT code, with our own scripts for the modes and their symmetries", "known_error": "In our tests on 8 metals, half of 23 measured Raman lines were met within 2.1%, but three were 13 to 15% off."}, "notes": ["Only a few kinds of bond are examined in naming a mode's motion, so it may also stretch others.", "The lines' areas aren't calculated.", "The k-points can move a metal's low modes far: in our tests a denser mesh raised one by half in one metal, and made a large imaginary one real in another.", "The values leave out spin–orbit coupling."], "caution": "Some of these results are doubtful; see the notes after them.", "values": {"lines_allowed_by_symmetry": 10, "strongest_line_cm-1": null, "strongest_line_percent_of_area": null, "strongest_line_efficiency_1e-9_per_cm_per_sr": null, "total_efficiency_1e-9_per_cm_per_sr": null, "lines": [{"frequency_cm-1": 57, "symmetry": "E", "kinetic_energy_and_motion": "La 43%, Pt 38%, Ge 19%"}, {"frequency_cm-1": 74, "symmetry": "E", "kinetic_energy_and_motion": "Pt 68%, La 23%"}, {"frequency_cm-1": 93, "symmetry": "A1", "kinetic_energy_and_motion": "La 65%, Pt 31%"}, {"frequency_cm-1": 93, "symmetry": "B1", "kinetic_energy_and_motion": "La 53%, Pt 44%"}, {"frequency_cm-1": 95, "symmetry": "E", "kinetic_energy_and_motion": "La 69%, Pt 26%"}, {"frequency_cm-1": 122, "symmetry": "B1", "kinetic_energy_and_motion": "Pt 54%, La 46%"}, {"frequency_cm-1": 125, "symmetry": "E", "kinetic_energy_and_motion": "Ge 71%, La 29%"}, {"frequency_cm-1": 207, "symmetry": "B1", "kinetic_energy_and_motion": "Ge 96%; stretches Pt–Ge"}, {"frequency_cm-1": 213, "symmetry": "A1", "kinetic_energy_and_motion": "Ge 78%, Pt 21%; stretches Pt–Ge"}, {"frequency_cm-1": 225, "symmetry": "E", "kinetic_energy_and_motion": "Ge 79%, Pt 19%; stretches Pt–Ge"}], "optical_modes_by_where_symmetry_allows_them": {"Raman": "3B1", "Raman and infrared": "2A1 + 5E"}}, "structure": {"cell": {"a": 4.289, "c": 15.044}, "sites": [["La", "4a", 0, 0, 0], ["Pt", "4a", 0, 0, 0.4146], ["Ge", "4a", 0, 0, 0.5808]], "relaxed_in": "r²SCAN", "starting_structure": "a calculated one from the Materials Project"}, "ground_state": {"method": "r²SCAN", "program": "dft", "energy_above_hull_meV_per_atom": 0, "magnetic_order": "none"}, "notes_on_the_results": {"notes": ["In r²SCAN the crystal has no gap, so any laser would be in resonance.", "A separate calculation of its harmonic spectrum, by frozen waves, found no imaginary mode at its own wavevectors."]}, "run_times": {"this_property": ["r²SCAN DFPT Γ-point phonons with their ground state (6 atoms, 800 k-points): 6.0 min on 16 vCPUs (AMD EPYC)."]}}